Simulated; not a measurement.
{"formula": "CoRuIr3", "space_group": "C2/m", "property": "Bader charges", "method": {"name": "r²SCAN, with Bader's analysis of the density", "program": "our DFT code", "known_error": "In our tests on over 100 crystals, our DFT code's and VASP's mean charges of an element differed by 0.01 e in the median, and by about 0.3 e at most, in perchlorates, where our DFT code's match a calculation with all the electrons."}, "notes": ["Sites are numbered by element in the order of the structure's list, and are given only where an element's atoms differ by 0.05 e or more.", "A Bader charge is not an oxidation state: in a salt it's usually smaller, and in an alloy it also counts how the atoms share the space.", "Our own script averages the atoms' charges, and gives any maximum of the density on a bond between two like atoms of a non-metal or metalloid to those atoms.", "Electrons between the atoms, as in an electride, count as an atom's unless the density has a maximum there.", "The values leave out spin–orbit coupling.", "The remaining notes are on the crystal's structure and ground state.", "r²SCAN puts the magnetic metals Cr, Fe and Co too low in energy beside many of their compounds, so one that has been made can seem unstable, most of all where that element is among its competing phases.", "r²SCAN can give a metal moments that are too large, or that the real one lacks, and can choose the wrong order."], "values": {"mean_charges_e": {"Co": 0.44, "Ru": 0.27, "Ir": -0.23}, "charges_of_unlike_sites_e": {"Ir1": -0.16, "Ir2": -0.26, "Ir3": -0.28}, "mean_basin_volumes_Å3": {"Co": 10.0, "Ru": 12.7, "Ir": 14.9}}, "structure": {"cell": {"a": 9.774, "b": 2.705, "c": 10.23, "beta": 93.45}, "sites": [["Co", "4i", 0.1361, 0, 0.4853], ["Ru", "4i", 0.3329, 0, 0.0836], ["Ir", "4i", 0.0676, 0, 0.1177], ["Ir", "4i", 0.2649, 0, 0.7106], ["Ir", "4i", 0.4681, 0, 0.3261]], "relaxed_in": "r²SCAN", "starting_structure": "a calculated one from the Alexandria database"}, "ground_state": {"method": "r²SCAN", "program": "our DFT code", "energy_above_hull_meV_per_atom": 36, "magnetic_order": "ferromagnetic"}, "run_times": {"this_property": ["Our DFT code, r²SCAN single point with Bader charges (10 atoms, 720 k-points, spin-polarised): 72 s on 16 vCPUs (AMD EPYC)."]}}